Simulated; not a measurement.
{"fragment": "COOH", "formula": "CHO2", "covered_by": "hfac*, 3 in the cell, or 1.9 a nm²", "abbreviations": {"hfac": "hexafluoroacetylacetonate, C5HO2F6"}, "face": "Ir(111)", "about": "Part of a network of reactions for the thermal atomic layer deposition of Ir on itself. The slab was cut from the crystal at rev-vdW-DF2's lattice (a = 3.859 Å), and is 11.1 Å thick, with its lowest 67% of atoms held. In rev-vdW-DF2's tests of this slab with Cl, CO and an adatom, a finer k-mesh than the energies' moved an energy of adsorption by up to 0.02 eV (1.0%), a wider cell (where the site was the same) by 0.05 eV (2.3%), and more held layers by 0.06 eV (2.9%), where the percentages are of those energies' mean size.", "method": "Plane-wave PAW DFT in our DFT code. rev-vdW-DF2 made the structures and vibrations, from starts that learned potentials proposed, and r²SCAN+rVV10, optB88-vdW and RPBE are single points on those structures. optB88-vdW is close kin to rev-vdW-DF2, so their agreement shows little. RPBE has no dispersion, so it binds large fragments too weakly, to the slab and to each other. A star marks what is adsorbed. Energies are electronic, with no zero-point energy unless they say so. PET-MAD ran with D3 dispersion. The slab is Ir150, with its lowest 100 atoms held, in a cell of 1.61 nm² by 30 Å, with a dipole correction. Its k-mesh is 2×2 shifted for structures and 3×3 shifted for energies, which are extrapolated from a Gaussian smearing of 0.2 eV. Each energy had a search for lower electronic states. rev-vdW-DF2's also tested for a magnet, and the other methods have spin only where it found one. In a bond or a structure the slab's atoms are marked (s) and the layer's (l), and z is from the slab's highest atom under the layer alone. Atoms count as bonded within 1.22 times the sum of their covalent radii plus 0.1 Å, and hollows of different stacking aren't told apart. Wavenumbers are with the slab held still, so by the reduced mass the stretch of a bond to one of its atoms is too low, by up to about half where that atom is much the lighter. The layer is held still too, so the stretch of a heavy atom's bond to one of its light atoms can be several times too low. The layer's copies are spectators, and whatever the equation names is added to them. Every structure has that same count, which stay whole on the slab but are arranged anew, and its energy is taken against the layer alone, as its own search arranged it, which needn't be the lowest way. What is added can squeeze the spectators into the rest of a small cell, which can cost more than on a wide face at this coverage. Only a metal atom that is added, bare or in a complex, may bond to spectators, and not if one of its ligands is their like. Any other bond to one counts as another species, and so as another step. Whether such a layer would form, or last at a process's temperature, isn't tested here.", "the_layer_alone_in_rev-vdW-DF2": {"copies_by_their_bonds": {"C to 1 Ir (×2); O to 1 Ir (×2)": 3}}, "known_errors": ["Against 9 binding energies of H, O and small molecules on Ru, Rh and Ir, derived from measurements, the mean absolute error was 0.33 eV (29% of the mean size) in rev-vdW-DF2, 0.49 (43%) in r²SCAN+rVV10, 0.33 (29%) in optB88-vdW and 0.29 (25%) in RPBE. In rev-vdW-DF2, all of them were too strong. RPBE's error is mostly that of NH₃ and two alkanes, which it binds too weakly or not at all. In rev-vdW-DF2, 7 differences between them of over 0.2 eV (0.61 on average) were 25% off, and 100% had the right sign. So rev-vdW-DF2 missed our pass mark (0.2 eV and 25%, with differences under 50% off and 85% right in sign). Trends between faces are barely tested. No measured case had a halogen, a precursor or a large ligand, or was on Mo or a compound.", "That check is of clean faces. Among spectators only two values were checked, water's binding among O on Ru and CO's barrier to burning among O on Rh (with 0.44 of a layer, against the measured 0.5), and the mean absolute error was 0.18 eV (20% of the mean size) in rev-vdW-DF2, 0.33 (37%) in r²SCAN+rVV10, 0.18 (21%) in optB88-vdW and 0.27 (30%) in RPBE. These are too few for a pass.", "A lower arrangement may exist. A fragment that is no step's reactant has seldom had such a start.", "Of 161 random states and tops on covered faces, a search twice as long from another seed found one lower by over 0.1 eV for 29 (18%), by 1.12 eV at most, and only a higher one for 25. It found one for 1 of the 2 that had none.", "In 14 random cases with no spin in the narrower cells, VASP's r²SCAN+rVV10 gave the saddles' heights over their two ends within 0.008 eV of this program's on average (1.0% of their mean size), and 0.04 eV at worst."], "search": "The learned potential PET-MAD relaxed 73 starts, and then 32 changes to the lowest. Some were set aside, as it bonded to a spectator (6 starts); it broke up (1 start). Another learned potential relaxed the lowest again. DFT relaxed 4 of the proposed structures.", "reaction": "2 H2O(g) + CH4(g) → COOH* + 3.5 H2(g)", "its_energy_eV": {"covered": {"rev-vdW-DF2": 1.15, "r²SCAN+rVV10": 1.05, "optB88-vdW": 1.09, "RPBE": 2.61, "range": "1.56 eV, 106% of their mean size (0.10 eV without RPBE)", "signs": "agree"}, "clean": {"rev-vdW-DF2": 1.02, "r²SCAN+rVV10": 1.05, "optB88-vdW": 0.98, "RPBE": 1.9}}, "rise_from_the_clean_face_eV": {"rev-vdW-DF2": 0.13, "r²SCAN+rVV10": 0.01, "optB88-vdW": 0.11, "RPBE": 0.71, "range": "0.70 eV, 292% of their mean size (0.12 eV without RPBE)", "signs": "too near zero to tell"}, "in_rev-vdW-DF2": {"bonded": "O to 1 Ir; C to 1 Ir", "bonded_on_the_clean_face": "O to 1 Ir; C to 1 Ir", "bonds_to_the_slab_Å": {"O1–Ir(s)": [2.13], "C2–Ir(s)": [2.01]}, "own_bonds_Å": {"O1–C2": 1.28, "C2–O3": 1.31, "O3–H4": 1.01}, "bader_charge_e": -0.18, "bader_charges_e": {"O1": -1.03, "C2": 1.32, "O3": -1.09, "H4": 0.63}, "work_function_eV": {"the_layer_alone": 6.14, "with_it": 6.17}, "wavenumbers_cm-1": "108 175 209 317 404 525 715 782 1185 1310 1440 3047", "to_the_nearest_spectators_Å": ["H4–O(l) 1.72", "O1–C(l) 2.91", "O1–O(l) 3.10"], "structure_Å": "O1 0.00 0.00 1.93; C2 0.82 -0.97 1.82; O3 1.49 -1.30 2.90; H4 2.29 -1.85 2.65; Ir(s) -0.38 0.51 -0.10; Ir(s) 0.98 -1.82 0.01; O(l) 3.84 -2.19 1.96; C(l) -2.40 1.50 2.60; O(l) 1.55 2.68 1.85"}, "notes": ["Some of the clean face's values are from a cell of another width."], "run_times": ["a search for a fragment's layers with the learned potential PET-MAD (234 atoms): 5,997 s on 16 vCPUs (AMD EPYC).", "anneals by molecular dynamics, and relaxations with a learned potential, and not DFT (192 atoms): 169 s on one shared H100.", "relaxations with a learned potential, and not DFT, 2 runs (192 to 196 atoms): 3 to 4 s each on one shared H100.", "rev-vdW-DF2 relaxation of a slab in our DFT code, 8 runs (192 to 196 atoms): 476 to 1,369 s each on 16 vCPUs (AMD EPYC, Intel Xeon).", "a run of our DFT code that needed more memory, 3 runs (192 to 196 atoms): 332 to 481 s each on 16 vCPUs (AMD EPYC).", "a run of our DFT code that needed more memory (192 atoms): 1,212 s on 32 vCPUs (AMD EPYC).", "rev-vdW-DF2 single point on a slab in our DFT code, with a search for lower electronic states (192 atoms): 1,584 s on 60 vCPUs (Intel Xeon).", "a search for a fragment's poses with the learned potential PET-MAD (154 atoms): 1,000 s on 16 vCPUs (AMD EPYC).", "a search for a fragment's poses among spectators with the learned potential PET-MAD (196 atoms): 1,776 s on 16 vCPUs (Intel Xeon).", "rev-vdW-DF2 single point on a slab in our DFT code, with a search for lower electronic states, 2 runs (192 to 196 atoms): 834 to 1,171 s each on 32 vCPUs (AMD EPYC).", "r²SCAN+rVV10 single point on a slab in our DFT code, with a search for lower electronic states, 2 runs (192 to 196 atoms): 991 to 1,039 s each on 16 vCPUs (AMD EPYC, Intel Xeon).", "optB88-vdW single point on a slab in our DFT code, with a search for lower electronic states, 2 runs (192 to 196 atoms): 274 to 357 s each on 16 vCPUs (AMD EPYC).", "RPBE single point on a slab in our DFT code, with a search for lower electronic states, 2 runs (192 to 196 atoms): 304 to 352 s each on 16 vCPUs (AMD EPYC, Intel Xeon).", "rev-vdW-DF2 single point on a slab in our DFT code, with a search for lower electronic states (192 atoms): 203 s on 16 vCPUs (AMD EPYC).", "rev-vdW-DF2 force constants of an adsorbate by finite differences in our DFT code (196 atoms): 1,862 s on 16 vCPUs (Intel Xeon)."]}